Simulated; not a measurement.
{"formula": "YMnCoC2", "space_group": "I-4m2", "property": "plasma frequency and Fermi velocity", "method": {"name": "r²SCAN", "program": "The DFT code and BoltzTraP2 26.3.1", "known_error": "In our tests on 28 metals, its plasma frequencies missed the measured ones by 13% in the median and were mostly too high, most of all in the magnets Fe and FeSn, at 1.7 and 2.6 times the measured."}, "notes": ["BoltzTraP2 interpolated the bands from 429 irreducible k-points. The sums over the Fermi surface are at 300 K, without spin–orbit coupling. The plasma frequency is Drude's, unscreened. All electrons are taken to have one mean free path λ, which isn't calculated. Correlations that make electrons heavier are left out.", "These are the figures of the magnetic order that is given, and can change much with that order.", "The remaining notes are on the crystal's structure and ground state.", "r²SCAN puts the magnetic metals Cr, Fe and Co too low in energy beside many of their compounds, so one that has been made can seem unstable, most of all where that element is among its competing phases.", "r²SCAN can give a metal moments that are too large, or that the real one lacks, and can choose the wrong order."], "values": {"plasma_frequency_eV": 2.71, "rms_fermi_velocity_1e5_m_per_s": 2.67, "resistivity_times_mean_free_path_1e-16_ohm_m2": 19.2, "lowest_plasma_frequency_eV": 2.45, "highest_plasma_frequency_eV": 2.84, "resistivity_times_mean_free_path_along_best_axis_1e-16_ohm_m2": 18.5, "resistivity_times_mean_free_path_along_worst_axis_1e-16_ohm_m2": 20.7}, "structure": {"cell": {"a": 3.431, "c": 9.714}, "sites": [["Y", "2a", 0, 0, 0], ["Mn", "2c", 0, 0.5, 0.25], ["Co", "2d", 0, 0.5, 0.75], ["C", "4e", 0, 0, 0.3426]], "relaxed_in": "r²SCAN", "starting_structure": "a guess, made by putting other elements into a known structure and scaling its cell"}, "ground_state": {"method": "r²SCAN", "program": "dft", "energy_above_hull_meV_per_atom": 202, "magnetic_order": "antiferromagnetic"}, "notes_on_the_results": {"notes": ["The plasma frequency is 2.84 eV in the ab plane and 2.45 along c, with a root mean square of 2.71. On their own k-mesh, these sums have 0.45 states per eV and atom at the Fermi level.", "The resistivity times λ is 18.5 × 10⁻¹⁶ Ω m² in the ab plane and 20.7 along c, with a harmonic mean of 19.2."]}, "run_times": {"this_property": ["r²SCAN single point with band energies, 5 runs (10 atoms, 800 k-points, spin-polarised): from 19 s (bands at 72 k-points) to 40 s (bands at 320 k-points) on 16 vCPUs (AMD EPYC), summing to 2.4 min.", "BoltzTraP2, band interpolation and Boltzmann transport, 3 runs (10 atoms, 24 bands): from 7 s (72 irreducible k-points) to 9 s (429 irreducible k-points) on 4 vCPUs (AMD EPYC), summing to 23 s.", "Together these used 40 vCPU-minutes."]}}